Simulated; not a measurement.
{"property": "core-level binding energies and their shifts (XPS)", "surface": "bare AlN(10-10)", "species": "Hacac (acetylacetone (enol)), adsorbed whole. 2 of its O are each bonded to 1 Al of the surface; 1 of its C is bonded to 1 N of the surface.", "structure_from": "r²SCAN+rVV10 in our DFT code relaxed it, after a search with a learned potential. It's the lowest structure found in which the adsorbate stays whole, but the search also met a lower product of a reaction. In that functional it lies at -3.30 eV from the clean slab and the free adsorbate.", "series": ["Core levels after adsorption of Hacac on the bare nonpolar faces of hexagonal semiconductors, changing the compound", "Core levels after adsorption of Hacac on AlN(10-10), changing how the surface is ended"], "slab": "The slab was cut from the bulk crystal, with 4 bilayers and a bare, relaxed back. The lowest 2 are held. Here its cell has 48 Al, 48 N, 5 C, 2 O and 8 H in all, on 0.93 nm², which makes 1.08 of the added species per nm².", "definition": "A binding energy is the energy that takes one electron out of that atom's core shell, with the other electrons relaxed and the nuclei held, as in the main line of an X-ray photoelectron spectrum (XPS). It counts from the clean face's vacuum level, with the substrate's own lines held where they are on the clean face, as spectra are aligned in practice. A measured spectrum counts from the sample's Fermi level, and so lies several eV lower, so it's the distances between the lines here, the substrate's included, that compare with one. A shift is this line less the other, so that a positive one is a higher binding energy. Its initial-state part is the change in the depth of the shell's Kohn–Sham level without a hole, and its final-state part is the rest, which is negative where the hole is better screened. Satellites, multiplets and vibrations are left out.", "method": "Plane-wave PAW DFT in VASP 6.6.1, in r²SCAN, HSE06 and PBEsol, all on that one structure, with a cutoff of 450 eV, real-space projectors, Gaussian smearing of 0.05 eV, the Γ point, and the Coulomb kernel cut off across the vacuum. The PAW files are Al_GW, N_GW, C, O and H. Each energy is the difference of two self-consistent total energies, with and without the hole (ΔSCF). The hole is spherical and has no spin, and the rest of the core is frozen. The runs have no spin. The electron leaves the slab. Our own classical correction turns the thin slab, with a hole in every cell, into a thick solid with one hole. It treats the hole as a charge in a layered dielectric (after Komsa and Pasquarello, Phys. Rev. Lett. 110, 095505, 2013), whose permittivity is the slab's own answer to a field in r²SCAN. With a hole the bands' fillings are held, with few or no empty bands, so VASP's warnings of too few bands and of their order are expected. The energy is minimised until a step gains under 3 meV, or for at most 16 steps (twice, if those still gain over 30), in PBEsol from the ground state's orbitals, and then in each other functional from the last one's. That aims at the state which grows out of the ground state, though where the hole pulls an empty level down, electrons can drift into it. Charges are Bader's, from critic2, and count the hole's own. They're only a rough guide to a shift, since a hole makes its atom's basin swell, and the border between two atoms of one element moves easily. So a species' gain of Bader electrons overstates what the hole draws from the slab, most of all where its atom is bonded to the surface. A bond here is a distance within about 0.4 Å of the sum of two covalent radii.", "scale": "The calculation gives only differences, so each functional is made to match one measured line of each element, which no shift depends on: O 1s at 539.9 eV in H2O gas (as given by Ozaki et al., 2016); C 1s at 290.84 eV in CH4 gas (as given by Wang and Chong, 2025); Al 2p3/2 at 72.7 eV from the Fermi level in aluminium (as given by Preobrajenski et al., 2021), with HSE06 made to match r²SCAN on AlCl3 gas instead; N 1s at 405.52 eV in NH3 gas (as given by Jana and Herbert, 2023). ", "known_errors": "Our lab check was on OH, water and small molecules on oxides, half of them on TiO₂. r²SCAN missed 14 measured shifts between two lines of one element in one sample by 0.30 eV on average, or 11% of their mean size (HSE06 by 0.31 eV and PBEsol by 0.29 eV), and by 1.1 at most, and had the right sign in 14 of the 14 of 0.2 eV or more. It missed 4 distances between lines of unlike elements by 0.34 eV on average, or 0.16% (HSE06 by 0.26 eV and PBEsol by 0.53 eV), and by 0.5 at most. That met our own marks. It had no case like this one, with such a species on this sort of substrate, so these values' errors may be larger. The scale of Al is set in a metallic crystal, and carries over to other materials less well. On such scales r²SCAN's binding energies of gases were off from measurements by -0.1 to +0.1 eV for Sn, -1.2 to -0.3 eV for Ti, -1.1 to -0.3 eV for Cr, +0.3 to +0.4 eV for Fe and +0.2 to +0.9 eV for Co (at most 0.3%), and no other element was tested. A distance between such a line and another element's has that error too, and shifts between like compounds should be surer. On the molecules by which we chose the PAW files, r²SCAN's shifts differed on average from those of all-electron PySCF, whose whole core relaxes, by 0.03 eV for O (2%; 8 molecules; 0.05 eV in the final-state part alone), 0.05 eV for C (1%; 10 molecules; 0.03 eV in the final-state part alone), 0.15 eV for Al (6%; 6 molecules; 0.09 eV in the final-state part alone) and 0.04 eV for N (1%; 8 molecules; 0.02 eV in the final-state part alone). In tests on a few insulators and semiconductors, a line moved by 0.03 eV on average and 0.16 at most with the holes twice as far apart, at the same coverage (21 holes, in PBEsol); by 0.03 eV on average and 0.10 at most with a thicker slab (9 holes, in PBEsol); by 0.01 eV on average and 0.08 at most with a finer k-mesh (15 holes, in PBEsol); by 0.03 eV on average and 0.13 at most with a cutoff of 600 eV and exact projectors (9 holes, in r²SCAN). Between our thin slabs of one compound, the distance of the substrate's own lines from each other varies by up to about 0.4 eV (0.7 in SrTiO₃). No shift of a surface species from a free molecule was checked against measurements, and such a one also has the error of the face's vacuum level. The lines are for this coverage, and include the field of the species in the other cells. In three PBEsol tests outside metals, a quarter of the coverage moved a line by 0.14 to 0.37 eV, or 14 to 27% of the species' change to the vacuum level. A line also depends on its structure: bonds 0.02 Å shorter moved one molecule's Hf 4f by 0.22 eV.", "substrate": {"about": "Its own lines are of a hole on one atom near the clean slab's middle, which is only 4 Å under its outermost atoms, moved by their initial-state shifts to the mean of that element's atoms there.", "binding_energy_eV": {"Al 2p3/2": {"r²SCAN": 77.53, "HSE06": 77.4, "PBEsol": 77.48}, "N 1s": {"r²SCAN": 401.11, "HSE06": 401.12, "PBEsol": 401.35}}, "electronic_permittivity_in_the_slab's_middle_in_r²SCAN": 4.4, "change_of_the_vacuum_level_from_the_clean_face's_in_r²SCAN_eV": -0.65}, "lines": [{"line": "O 1s", "atom": "O1", "which_is": "O in Hacac, bonded to H and C, and to Al of the surface", "atoms_like_it_with_itself": 1, "bond_lengths_ang": {"H": [0.96], "C": [1.57], "surface Al": [1.92]}, "height_over_the_clean_face's_outermost_heavy_atom_ang": 1.5, "binding_energy_eV": {"r²SCAN": 538.89, "HSE06": 538.88, "PBEsol": 538.89}, "shifts": [{"from": "free Hacac's O bonded to H and C", "eV": {"r²SCAN": 0.2, "HSE06": 0.21, "PBEsol": 0.17}, "initial-state_part_in_r²SCAN_eV": 1.53, "final-state_part_in_r²SCAN_eV": -1.33}], "in_r²SCAN": {"bader_charge_without_and_with_the_hole_e": [-1.27, -0.81], "species'_gain_of_bader_electrons_with_the_hole": 0.26, "correction_for_the_hole's_images_already_included_eV": 3.61}}, {"line": "C 1s", "atom": "C2", "which_is": "C in Hacac, bonded to 2 C and O, and to N of the surface", "atoms_like_it_with_itself": 1, "bond_lengths_ang": {"C": [1.5, 1.53], "O": [1.57], "surface N": [1.46]}, "height_over_the_clean_face's_outermost_heavy_atom_ang": 1.5, "binding_energy_eV": {"r²SCAN": 292.86, "HSE06": 293.05, "PBEsol": 292.83}, "shifts": [{"from": "free Hacac's C bonded to O and 2 C (the one at 292.87 eV in r²SCAN, 1.31, 1.38 and 1.49 Å from its heavy neighbours)", "eV": {"r²SCAN": -0.01, "HSE06": 0.04, "PBEsol": -0.03}, "initial-state_part_in_r²SCAN_eV": 1.33, "final-state_part_in_r²SCAN_eV": -1.34}], "in_r²SCAN": {"bader_charge_without_and_with_the_hole_e": [0.66, -0.34], "species'_gain_of_bader_electrons_with_the_hole": 0.7, "correction_for_the_hole's_images_already_included_eV": 3.63}}, {"line": "O 1s", "atom": "O3", "which_is": "O in Hacac, bonded to C, and to Al of the surface", "atoms_like_it_with_itself": 1, "bond_lengths_ang": {"C": [1.35], "surface Al": [1.76]}, "height_over_the_clean_face's_outermost_heavy_atom_ang": 1.8, "binding_energy_eV": {"r²SCAN": 536.34, "HSE06": 536.25, "PBEsol": 536.42}, "shifts": [{"from": "free Hacac's O bonded to C", "eV": {"HSE06": -0.93, "PBEsol": -0.91}, "initial-state_part_in_r²SCAN_eV": 0.11, "final-state_part_in_r²SCAN_eV": -0.99}], "in_r²SCAN": {"bader_charge_without_and_with_the_hole_e": [-1.38, -0.79], "species'_gain_of_bader_electrons_with_the_hole": 0.17, "correction_for_the_hole's_images_already_included_eV": 3.71}}, {"line": "C 1s", "atom": "C4", "which_is": "C in Hacac, bonded to 2 C and O", "atoms_like_it_with_itself": 1, "bond_lengths_ang": {"C": [1.35, 1.49], "O": [1.35]}, "height_over_the_clean_face's_outermost_heavy_atom_ang": 2.5, "binding_energy_eV": {"r²SCAN": 290.99, "HSE06": 291.07, "PBEsol": 291.01}, "shifts": [{"from": "free Hacac's C bonded to O and 2 C (the one at 292.87 eV in r²SCAN, 1.25, 1.43 and 1.50 Å from its heavy neighbours)", "eV": {"r²SCAN": -1.88, "HSE06": -2.01, "PBEsol": -1.83}, "initial-state_part_in_r²SCAN_eV": -0.43, "final-state_part_in_r²SCAN_eV": -1.45}], "in_r²SCAN": {"bader_charge_without_and_with_the_hole_e": [0.45, -0.61], "species'_gain_of_bader_electrons_with_the_hole": 0.24, "correction_for_the_hole's_images_already_included_eV": 3.78}}, {"line": "C 1s", "atom": "C5", "which_is": "C in Hacac, bonded to 3 H and C", "atoms_like_it_with_itself": 2, "bond_lengths_ang": {"H": [1.09, 1.09, 1.1], "C": [1.49]}, "height_over_the_clean_face's_outermost_heavy_atom_ang": 3.3, "binding_energy_eV": {"r²SCAN": 290.08, "HSE06": 290.09, "PBEsol": 290.04}, "shifts": [{"from": "free Hacac's C bonded to 3 H and C (the one at 290.88 eV in r²SCAN, 1.50 Å from its heavy neighbour)", "eV": {"r²SCAN": -0.8, "HSE06": -0.85, "PBEsol": -0.84}, "initial-state_part_in_r²SCAN_eV": 0.27, "final-state_part_in_r²SCAN_eV": -1.07}], "in_r²SCAN": {"bader_charge_without_and_with_the_hole_e": [0.05, -1.11], "species'_gain_of_bader_electrons_with_the_hole": 0.15, "range_of_the_like_atoms'_initial-state_shifts_from_this_one_eV": [0.0, 0.12], "correction_for_the_hole's_images_already_included_eV": 3.99}}, {"line": "C 1s", "atom": "C6", "which_is": "C in Hacac, bonded to H and 2 C", "atoms_like_it_with_itself": 1, "bond_lengths_ang": {"H": [1.08], "C": [1.35, 1.5]}, "height_over_the_clean_face's_outermost_heavy_atom_ang": 2.4, "binding_energy_eV": {"r²SCAN": 288.88, "HSE06": 288.92, "PBEsol": 288.99}, "shifts": [{"from": "free Hacac's C bonded to H and 2 C", "eV": {"r²SCAN": -1.26, "HSE06": -1.24, "PBEsol": -1.25}, "initial-state_part_in_r²SCAN_eV": 0.13, "final-state_part_in_r²SCAN_eV": -1.39}], "in_r²SCAN": {"bader_charge_without_and_with_the_hole_e": [0.03, -1.22], "species'_gain_of_bader_electrons_with_the_hole": 0.21, "correction_for_the_hole's_images_already_included_eV": 3.8}}, {"line": "Al 2p3/2", "atom": "Al7", "which_is": "surface Al bonded to 3 N, and to O of the species", "atoms_like_it_with_itself": 1, "bond_lengths_ang": {"N": [1.78, 1.87, 1.88], "species O": [1.92]}, "height_over_the_clean_face's_outermost_heavy_atom_ang": -0.1, "binding_energy_eV": {"r²SCAN": 78.08, "HSE06": 77.98, "PBEsol": 78.0}, "shifts": [{"from": "the substrate's own line", "eV": {"r²SCAN": 0.54, "HSE06": 0.58, "PBEsol": 0.52}, "initial-state_part_in_r²SCAN_eV": 0.28, "final-state_part_in_r²SCAN_eV": 0.26}], "in_r²SCAN": {"bader_charge_without_and_with_the_hole_e": [2.41, 2.72], "correction_for_the_hole's_images_already_included_eV": 3.36}}, {"line": "Al 2p3/2", "atom": "Al8", "which_is": "surface Al bonded to 3 N, and to O of the species", "atoms_like_it_with_itself": 1, "bond_lengths_ang": {"N": [1.86, 1.87, 1.98], "species O": [1.76]}, "height_over_the_clean_face's_outermost_heavy_atom_ang": 0.1, "binding_energy_eV": {"r²SCAN": 78.44, "HSE06": 78.34, "PBEsol": 78.33}, "shifts": [{"from": "the substrate's own line", "eV": {"r²SCAN": 0.91, "HSE06": 0.93, "PBEsol": 0.85}, "initial-state_part_in_r²SCAN_eV": 0.65, "final-state_part_in_r²SCAN_eV": 0.26}], "in_r²SCAN": {"bader_charge_without_and_with_the_hole_e": [2.43, 2.75], "correction_for_the_hole's_images_already_included_eV": 3.43}}, {"line": "N 1s", "atom": "N9", "which_is": "surface N bonded to 3 Al, and to C of the species", "atoms_like_it_with_itself": 1, "bond_lengths_ang": {"Al": [1.93, 1.96, 1.98], "species C": [1.46]}, "height_over_the_clean_face's_outermost_heavy_atom_ang": 0.2, "binding_energy_eV": {"r²SCAN": 402.58, "HSE06": 402.63, "PBEsol": 402.76}, "shifts": [{"from": "the substrate's own line", "eV": {"r²SCAN": 1.48, "HSE06": 1.51, "PBEsol": 1.41}, "initial-state_part_in_r²SCAN_eV": 1.13, "final-state_part_in_r²SCAN_eV": 0.35}], "in_r²SCAN": {"bader_charge_without_and_with_the_hole_e": [-1.88, -1.51], "correction_for_the_hole's_images_already_included_eV": 3.47}}], "agreement_of_the_functionals": {"shifts_whose_sign_they_agree_on": 8, "shifts_whose_sign_they_disagree_on": 0, "other_shifts_within_0.1_eV_of_zero_in_one_or_more": 1, "their_mean_span": "0.07 eV, or 8% of the shifts' mean size"}, "clean_face's_top_atoms'_binding_energies_in_r²SCAN_eV": ["N bonded to 3 Al, 0.0 Å deep: 400.17", "Al bonded to 3 N, 0.2 Å deep: 78.31", "Al bonded to 4 N, 0.8 Å deep: 77.14", "N bonded to 4 Al, 0.8 Å deep: 401.69"], "structure": {"about": "In Å, with z along the outward normal. The atoms with lines are numbered, and the rest of the species and the slab's nearest atoms follow.", "cell_ang": [[10.556, 0.0, 0.0], [-4.685, 8.773, 0.0], [0.0, 0.0, 23.0]], "atoms": ["O1 0.00 0.00 0.00", "C2 1.00 -1.21 0.04", "O3 2.17 -3.71 0.32", "C4 1.02 -3.47 0.97", "C5 0.52 -4.63 1.79", "C6 0.37 -2.30 0.86", "Al7 -0.26 1.08 -1.57", "Al8 2.13 -3.36 -1.41", "N9 1.23 -1.60 -1.36", "C 2.17 -0.63 0.82", "H 1.27 -4.89 2.54", "H 0.41 -5.51 1.15", "H -0.42 -4.40 2.28", "H -0.58 -2.13 1.35", "H 2.67 0.20 0.33", "H 1.81 -0.34 1.81", "H 2.92 -1.41 0.97", "H 0.02 0.43 0.87", "N -1.08 2.65 -1.51", "N 3.74 -3.15 -2.32", "N -1.29 -0.24 -2.41", "N 1.06 -4.58 -2.34", "N 1.44 1.23 -2.35", "Al 2.38 -0.39 -2.33", "Al -0.45 -1.91 -2.32", "N 4.01 -0.24 -1.55", "Al -2.72 2.50 -2.26", "Al -0.03 3.93 -2.26", "Al -1.59 0.34 -4.20", "Al 1.13 1.79 -4.18", "Al -3.00 -0.30 -1.75", "Al -0.66 -4.69 -1.72", "Al 4.82 -1.79 -1.73", "Al 2.45 2.63 -1.74", "Al 0.78 -4.07 -4.16", "Al 3.48 -2.63 -4.16", "N -1.50 -3.15 -1.53", "N 2.59 -0.95 -4.14", "N -0.11 -2.40 -4.13", "N -3.83 1.24 -1.52", "N -2.49 2.00 -4.15", "N 0.07 0.53 -5.05"]}, "run_times": ["the ground state of a slab in VASP, in PBEsol and then r²SCAN and then HSE06, with its answer to a field (111 atoms): 569 s on 16 vCPUs (AMD EPYC).", "a core hole of a slab in VASP, in PBEsol and then r²SCAN and then HSE06, 9 runs (111 atoms): 297 to 2,202 s each on 16 vCPUs (AMD EPYC, Intel Xeon)."]}